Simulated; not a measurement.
{"step": "Ge–O + H₂ → Ge–H + H–O", "site": "one of the stack's own Ge–O bonds", "place": "0.0 Å into the Ge from interface 1, the upper (001) face of Ge under HfO₂", "stack": "HfO₂ on Ge(001)", "series": ["the step X–Y + H₂ → X–H + H–Y (X and Y are the bond's own atoms), at the bonds of one interface in a stack of HfO₂ on Ge(001), at interface 1, the upper (001) face of Ge under HfO₂"], "model": "The clean cell has 215 atoms and is 11.4 × 11.4 Å in the plane. It repeats 15 Å of Ge and 13 Å of amorphous HfO₂, with no vacuum. The cell is a periodic stack of 15 Å of Ge(001), at its own r²SCAN lattice in the plane, and 13 Å of amorphous HfO₂, of about 10.0 g/cm³. The channel's two faces have 24 Ge–O and 4 Ge–H bonds, and 2 Ge–Ge between their own atoms. The film has just enough oxygen to close every shell. The learned potentials NEP89 and PET-MAD melted the film and cooled it over about 160 ps, with restraints that kept the faces' chosen bonds, the layers and a small dipole, and kept it from crystallising. It was chosen from several such quenches for a clean gap and a weak field in the channel, in r²SCAN. r²SCAN made and undid 12 defects in it, to let it settle, and relaxed its atoms and its period. A real interface has many local structures, and this is only one model.", "method": "Plane-wave PAW DFT in our DFT code, with waves that fade out about a cutoff of 510 eV and end at 561, the one k-point (¼, ¼, ¼) and 0.01 eV of Gaussian smearing. A model of springs sketched routes for this step, with its possible partners and the sides from which they meet. PET-MAD and another learned potential followed those, and proposed 2 routes. The meta-GGA r²SCAN took a single point at each one's top, and relaxed the ends of each, with all atoms free in a fixed lattice. It ran a climbing-image nudged elastic band of five inner images on 1 of them. The screened hybrid HSE06 then relaxed that route's ends and band again. The values in the double range-separated hybrid HISS are single points on HSE06's structures. The values in r²SCAN+rVV10 and the GGA RPBE are single points on r²SCAN's structures. The periodic images of each stage's fitted dipole are removed by this study's own model of layered dielectrics. Every functional's start, top and end were solved with a search for lower electronic states. This is one step at one site of one model, and another mechanism can be lower. The energies have no vibrations, tunnelling or temperature.", "known_errors": "Against 10 measured activation energies of H₂'s reaction with dangling bonds and of the H's loss, with zero-point terms, HSE06 was 0.35 eV off on average (16% of their size). That missed our marks, but beat predicting no change between like cases. The others' mean misses were: HISS 0.36 eV (17%), r²SCAN 0.39 eV (18%). At the Si and Ge of a channel, its barriers counted from H₂ in the gas were on average 0.33 eV too low (21%), and its energies to free an H atom 0.48 eV too high (18%). Some of the measured barriers count from H₂ dissolved in the oxide, which could move that first error by 0.1 eV (6%) either way. Those are all in Si, SiGe, SiC or SiO₂, and no other material's, passivant's or step's energy was checked. In 162 cases drawn at random, a wider search from another seed found a top over 0.1 eV lower in r²SCAN for 11, by up to 1.05 eV (65% of its barrier). In 124 cases, VASP's r²SCAN barrier on the same structures differed by 0.01 eV on average (0.9%).", "notes": ["In HSE06 and r²SCAN the step between the relaxed ends differs from its name, as Ge74–Ge82 also breaks and Ge82–O181 also forms.", "In HSE06 and r²SCAN the program warned that an end may lie above its minimum, which would make the barrier from it too low.", "In HSE06 the path dips at least 0.09 eV under its start on that side of the top, so the barrier from that dip is higher.", "In HSE06 the path dips at least 0.17 eV under its end on that side of the top, so the barrier from that dip is higher."], "conventions": "The reaction energy is the end's less the start's. Each is this route's own local minimum, with the reactants or the products side by side, and their lowest form can lie well under it. Atoms keep their numbers in the clean stack, but for added ones and the site's own H, which follow those, and z runs across the layers. Each near atom is given in one periodic image, so a bond may cross the cell's edge. An IAO charge is an atom's charge in our DFT code's intrinsic atomic orbitals.", "bonds_in_HSE06": {"broken": ["Ge74–Ge82", "Ge82–O89", "Hf122–H216", "H216–H217"], "formed": ["Ge82–O181", "Ge82–H216", "O89–H217"]}, "barrier_eV": {"HSE06": 1.68, "HISS": 1.88, "r²SCAN": 1.76, "r²SCAN+rVV10": 1.75, "RPBE": 1.57}, "reverse_barrier_eV": {"HSE06": 1.66, "HISS": 1.77, "r²SCAN": 1.59, "r²SCAN+rVV10": 1.62, "RPBE": 1.5}, "reaction_energy_eV": {"HSE06": 0.02, "HISS": 0.11, "r²SCAN": 0.17, "r²SCAN+rVV10": 0.14, "RPBE": 0.07}, "eV over the neutral site alone and H₂ in the gas": {"start": {"HSE06": 0.22, "HISS": 0.13, "r²SCAN": 0.15, "r²SCAN+rVV10": 0.04, "RPBE": 0.61}, "top": {"HSE06": 1.9, "HISS": 2.01, "r²SCAN": 1.91, "r²SCAN+rVV10": 1.8, "RPBE": 2.17}, "end": {"HSE06": 0.24, "HISS": 0.24, "r²SCAN": 0.32, "r²SCAN+rVV10": 0.18, "RPBE": 0.68}}, "agreement_of_the_functionals": {"spread_of_the_barrier": "0.31 eV, or 18% of HSE06's barrier", "all_give_the_reaction_energy_one_sign": true}, "paths": {"HSE06": {"distance_along_it_angstrom": [0.0, 1.87, 3.8, 5.81, 7.51, 9.66, 11.57], "uncorrected_energy_eV": [0.0, -0.09, -0.05, 1.7, 0.06, -0.04, 0.13], "lengths_angstrom": {"Ge74–Ge82": [2.46, 2.44, 2.43, 2.51, 3.25, 3.54, 3.42], "Ge82–O89": [1.85, 1.85, 1.85, 2.18, 3.13, 2.94, 2.92], "Ge82–O181": [3.53, 3.51, 3.48, 3.17, 1.79, 1.8, 1.8], "Ge82–H216": [4.11, 4.25, 3.55, 1.87, 1.57, 1.54, 1.57], "O89–H217": [2.37, 2.44, 2.2, 1.18, 0.97, 0.97, 0.97], "Hf122–H216": [2.32, 2.33, 3.21, 4.49, 4.39, 4.07, 4.09], "H216–H217": [0.76, 0.76, 0.74, 1.04, 1.46, 2.81, 1.59]}}, "r²SCAN": {"distance_along_it_angstrom": [0.0, 1.21, 2.28, 4.08, 6.05, 7.61, 9.61], "uncorrected_energy_eV": [0.0, 0.03, 0.02, 0.13, 1.76, 0.48, 0.27], "lengths_angstrom": {"Ge74–Ge82": [2.46, 2.46, 2.46, 2.44, 2.49, 3.08, 3.43], "Ge82–O89": [1.86, 1.86, 1.86, 1.87, 2.59, 3.34, 2.92], "Ge82–O181": [3.53, 3.54, 3.53, 3.56, 3.16, 1.85, 1.8], "Ge82–H216": [4.06, 3.29, 3.93, 3.21, 1.89, 1.56, 1.57], "O89–H217": [2.35, 2.94, 2.27, 2.23, 1.31, 0.98, 0.97], "Hf122–H216": [2.33, 2.72, 2.44, 3.49, 4.51, 4.6, 4.06], "H216–H217": [0.76, 0.75, 0.75, 0.74, 0.92, 1.35, 1.58]}}}, "hydrogen's_vibrations_in_r²SCAN": {"moving_atoms_with_all_others_held": ["H216", "H217"], "harmonic_modes_per_cm": {"start": [262, 400, 499, 561, 974, 4177], "top": ["972i", 514, 925, 1207, 1347, 2127], "end": [532, 799, 909, 1017, 1854, 3404], "H₂ in the gas": [4437]}, "zero_point_energy_to_add_eV": {"barrier": {"H": -0.047, "D": -0.033}, "top_over_H₂_in_the_gas": {"H": 0.1, "D": 0.07}, "reverse_barrier": {"H": -0.148, "D": -0.105}, "reaction_energy": {"H": 0.102, "D": 0.072}}}, "rates": {"about": "Estimates as (kT/h) exp(−barrier/kT), with any zero-point term above, and with no entropy or tunnelling. They are for atoms that already lie as at that end, so the supply of a reactant isn't in them. A barrier under 0.15 eV has none, nor has a path with no top between its ends, or an end that is held or that lies over a dip. The isotope ratio is from the harmonic partition functions of the modes above. An error of 0.1 eV is a factor of 18 at 125 °C, and of 6 at 400 °C.", "forward at 125 °C": {"log10_per_second": {"HSE06": -7.8, "HISS": -10.3, "r²SCAN": -8.8, "r²SCAN+rVV10": -8.6, "RPBE": -6.4}, "spread_in_decades": 3.9, "rate_over_that_with_D_for_every_moving_H": 2.4}, "forward at 400 °C": {"log10_per_second": {"HSE06": 0.9, "HISS": -0.6, "r²SCAN": 0.3, "r²SCAN+rVV10": 0.4, "RPBE": 1.7}, "spread_in_decades": 2.3, "rate_over_that_with_D_for_every_moving_H": 2.1}, "reverse at 125 °C": {"log10_per_second": {"r²SCAN": -5.3, "r²SCAN+rVV10": -5.7, "RPBE": -4.2}, "spread_in_decades": 1.5, "rate_over_that_with_D_for_every_moving_H": 3.8}, "reverse at 400 °C": {"log10_per_second": {"r²SCAN": 2.4, "r²SCAN+rVV10": 2.1, "RPBE": 3.0}, "spread_in_decades": 0.9, "rate_over_that_with_D_for_every_moving_H": 2.4}}, "electrons_in_HSE06": {"gap of Ge, eV": 0.67, "start": {"iao_charges": {"H216": 0.03, "H217": 0.03, "Ge82": 0.9, "O89": -0.81}}, "top": {"iao_charges": {"H216": -0.19, "H217": 0.26, "Ge82": 0.82, "O89": -0.78}}, "end": {"iao_charges": {"H216": -0.15, "H217": 0.36, "Ge82": 0.9, "O89": -0.75}}}, "ends_in_HSE06": {"start": [{"atom": "H216", "bonds_angstrom": {"H217": 0.757, "Hf122": 2.324}, "bond_angles_degrees": [81.6]}, {"atom": "H217", "bonds_angstrom": {"H216": 0.757}}, {"atom": "Ge82", "bonds_angstrom": {"O93": 1.726, "O89": 1.85, "Ge74": 2.463, "Ge73": 2.48}, "bond_angles_degrees": [93.5, 105.8, 106.4, 110.3, 110.9, 128.9]}, {"atom": "O89", "bonds_angstrom": {"Ge81": 1.848, "Ge82": 1.85, "Hf137": 2.442}, "bond_angles_degrees": [100.1, 123.8, 134.5]}], "end": [{"atom": "H216", "bonds_angstrom": {"Ge82": 1.57}}, {"atom": "H217", "bonds_angstrom": {"O89": 0.969}}, {"atom": "Ge82", "bonds_angstrom": {"H216": 1.57, "O93": 1.771, "O181": 1.797, "Ge73": 2.442}, "bond_angles_degrees": [93.6, 95.8, 105.3, 108.7, 113.9, 136.9]}, {"atom": "O89", "bonds_angstrom": {"H217": 0.969, "Ge81": 1.863, "Hf137": 2.326}, "bond_angles_degrees": [105.5, 108.8, 133.5]}]}, "near_atoms_in_HSE06_angstrom": {"start": {"H217": [-1.47, -0.23, 0.9], "H216": [-2.16, 0.04, 0.72], "O89": [0.41, -1.08, -0.28], "Ge82": [1.53, 0.14, -1.1], "Ge81": [-0.82, -2.32, -0.88], "O211": [1.11, 0.92, 2.34], "Hf137": [1.37, -1.1, 1.96], "O93": [2.43, 0.44, 0.34], "O115": [-0.56, -1.21, 2.83], "H94": [-1.25, 2.91, 0.15], "Ge73": [0.23, 1.74, -2.48], "O92": [-1.51, -3.01, 0.55], "Ge83": [-1.68, 2.68, -1.29], "Ge78": [-2.41, -1.05, -2.38], "Ge86": [-3.44, 0.93, -1.35], "Hf197": [-0.18, 1.88, 3.52], "O172": [1.03, -3.1, 1.74], "O181": [1.93, 3.23, 0.57], "O97": [-4.05, 0.7, 0.28], "O146": [-1.97, 1.07, 3.21], "O174": [-0.81, 3.21, 2.1], "Hf214": [2.88, 1.99, 1.78], "Ge74": [3.07, -1.01, -2.63], "Hf122": [-2.67, -0.88, 2.8], "Ge75": [0.39, -3.81, -2.47], "O169": [-4.3, -1.9, 1.73], "Hf139": [-5.01, 1.81, 1.66], "O175": [-4.4, 0.32, 3.12]}, "top, those over 0.1 Å from the start": {"H217": [0.0, 0.0, 0.0], "H216": [0.1, 1.03, -0.07], "Ge82": [1.53, 0.53, -1.16], "O211": [1.38, 0.79, 2.11], "Hf137": [1.41, -1.24, 2.2], "O93": [2.87, 0.8, -0.14], "O115": [-0.59, -1.12, 2.87], "H94": [-1.13, 3.02, 0.06], "Ge73": [0.21, 1.89, -2.7], "Ge83": [-1.63, 2.75, -1.34], "Ge86": [-3.33, 0.95, -1.24], "Hf197": [-0.02, 1.67, 3.33], "O172": [1.16, -3.15, 1.64], "O181": [2.02, 3.24, 0.41], "O97": [-3.76, 0.7, 0.45], "O174": [-0.7, 3.16, 2.14], "Hf214": [3.09, 2.0, 1.55], "Ge74": [2.94, -0.96, -2.61], "Hf122": [-2.69, -0.84, 2.91], "O169": [-4.18, -1.85, 1.78], "Hf139": [-4.85, 1.83, 1.72], "O175": [-4.41, 0.33, 3.22]}, "end, those over 0.1 Å from the start": {"H217": [-0.34, -0.34, -0.11], "H216": [-0.24, 1.2, 0.31], "O89": [0.1, -1.2, -0.06], "Ge82": [1.14, 1.51, -0.35], "Ge81": [-1.01, -2.48, -0.84], "O211": [1.19, 0.87, 2.43], "H94": [-1.27, 3.19, -0.01], "Ge73": [0.26, 1.94, -2.59], "O92": [-1.7, -3.18, 0.58], "Ge83": [-1.72, 2.84, -1.42], "Ge86": [-3.37, 0.97, -1.27], "O172": [1.0, -3.17, 1.68], "O181": [1.75, 2.98, 0.49], "O97": [-3.81, 0.66, 0.42], "Hf214": [3.03, 1.87, 1.93], "Ge74": [2.81, -0.68, -2.39], "Hf139": [-4.93, 1.76, 1.7]}}, "run_times": ["r²SCAN relaxation in our DFT code (215 atoms): 202 s on 16 vCPUs (AMD EPYC).", "r²SCAN single point with a search for lower states in our DFT code (215 atoms): 225 s on 32 vCPUs (AMD EPYC).", "sketches of the reaction's routes from a model of springs: 5 s on 2 vCPUs (AMD EPYC).", "searches for saddles and their ends with a learned potential, and not DFT (217 atoms): 25 s on one shared H100.", "r²SCAN single point in our DFT code, 2 runs (217 atoms): 106 to 150 s each on 16 vCPUs (AMD EPYC 9755, Intel Xeon).", "r²SCAN relaxation of a reaction's end in our DFT code (217 atoms): 303 s on 16 vCPUs (AMD EPYC).", "r²SCAN relaxation of a reaction's end in our DFT code, 3 runs (217 atoms): 14 to 15 s each on one H100.", "search of the reaction's routes with the learned potential PET-MAD (217 atoms): 504 s on 16 vCPUs (AMD EPYC).", "r²SCAN elastic band in our DFT code (217 atoms): 118 s on one H100.", "r²SCAN single point with a search for lower states in our DFT code, 3 runs (217 atoms): 19 s each on one H100.", "HSE06 relaxation in our DFT code (215 atoms): 27 s on one H200.", "HSE06 single point with a search for lower states in our DFT code (215 atoms): 64 s on one H200.", "HSE06 relaxation of a reaction's end in our DFT code, 2 runs (217 atoms): 23 to 25 s each on one H100.", "HSE06 elastic band in our DFT code (217 atoms): 278 s on one H100.", "HSE06 single point with a search for lower states in our DFT code, 3 runs (217 atoms): 66 to 68 s each on one H100.", "HISS single point with a search for lower states in our DFT code, 3 runs (217 atoms): 84 to 85 s each on one H100.", "HISS single point with a search for lower states in our DFT code (215 atoms): 97 s on one H200.", "RPBE single point with a search for lower states in our DFT code, 3 runs (217 atoms): 13 to 15 s each on one H100.", "RPBE single point with a search for lower states in our DFT code (215 atoms): 189 s on 32 vCPUs (Intel Xeon).", "r²SCAN+rVV10 single point with a search for lower states in our DFT code, 3 runs (217 atoms): 14 to 15 s each on one H100.", "r²SCAN+rVV10 single point with a search for lower states in our DFT code (215 atoms): 372 s on 32 vCPUs (Intel Xeon).", "r²SCAN displacements of hydrogen in our DFT code, 3 runs (217 atoms): 1,038 to 1,091 s each on 16 vCPUs (AMD EPYC 9755)."]}